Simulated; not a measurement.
{"formula": "Ti3O5", "space_group": "P2/c", "property": "surface energy and band edges", "of": {"face": "(0 0 1)", "terminations": ["Ti2O2, with O at 0.70 Å beneath it as cut", "O, with O at 0.10 Å and 2 Ti at 0.55 Å beneath it as cut"]}, "method": {"name": "r²SCAN+U (U = 1.4 eV on Ti) on a slab", "program": "dft"}, "notes": ["The cut breaks 27.2 Ti–O (2.02 to 2.23 Å) bonds per nm², for the two new faces together.", "The slab's two sides differ, so its energy and stress are their means, and any pair of numbers is in the order of the terminations.", "In the slab, the orbitals that have a U started from the crystal's own filling. The free atoms were slightly shaken. The outer ions' other fillings weren't searched, and one may lie lower.", "The slab is bare and stoichiometric. A learned potential (PET-OMat) chose its cut and starting positions, from which r²SCAN+U relaxed it, with its middle held.", "The remaining notes are on the crystal's structure and ground state.", "r²SCAN+U can choose the wrong magnetic order, or give one to a crystal that really has none.", "A U can give moments to a compound with one d electron that really has none, as it does the metal SrVO₃, and VO₂, whose ions really pair."], "caution": "Some of these results are doubtful; see the notes after them.", "values": {"mean_surface_energy_J_per_m2": null, "ionisation_energy_eV": null, "electron_affinity_eV": null}, "structure": {"cell": {"a": 7.153, "b": 5.14, "c": 10.041, "beta": 108.79}, "sites": [["Ti", "4g", 0.1577, 0.2355, 0.3833], ["Ti", "4g", 0.2519, 0.2498, 0.7544], ["Ti", "4g", 0.3424, 0.2535, 0.1193], ["O", "2e", 0, 0.9426, 0.25], ["O", "2f", 0.5, 0.5398, 0.25], ["O", "4g", 0.1231, 0.3973, 0.1758], ["O", "4g", 0.2195, 0.0819, 0.5667], ["O", "4g", 0.2851, 0.4054, 0.9464], ["O", "4g", 0.396, 0.092, 0.3345]], "relaxed_in": "r²SCAN+U (U = 1.4 eV on Ti)", "starting_structure": "a measured one from the Crystallography Open Database", "slab": {"atoms": 64, "thickness_A": 19.0, "surface_cell": {"a": 5.14, "b": 7.15, "gamma": 90.0}}}, "ground_state": {"method": "r²SCAN+U", "program": "dft", "energy_above_hull_meV_per_atom": 0, "magnetic_order": "antiferromagnetic"}, "notes_on_the_results": {"notes": ["Those differ slightly, which adds to the error of any difference between the runs, and can by itself fail a check.", "The slab, or the cell that it's set against, may not have kept the crystal's state of spins and orbitals. So its figures are unreliable, and none is given as a value.", "The remaining notes are on the crystal's structure and ground state.", "Against the structure on which the magnetic orders were first compared, the lowest one's relaxation shifts atoms by up to 0.05 Å."], "on_the_method": {"known_error": "None applies, since it gives no value."}}, "run_times": {"this_property": ["The learned potential PET-OMat, first guess at the structure, which DFT may not use (32 atoms): 13 s on 4 vCPUs (AMD EPYC).", "The learned potential PET-OMat, screening and relaxations of candidate slabs, 4 runs: from 81 s (at most 96 atoms, 1 face) to 9.7 min (at most 200 atoms, 4 faces) on 16 vCPUs, summing to 21 min.", "r²SCAN+U single point, 16 runs (spin-polarised): from 43 s (32 atoms, 90 k-points) to 30 min (96 atoms, 24 k-points, cell with vacuum) on 16 vCPUs (AMD EPYC), summing to 63 min.", "r²SCAN+U relaxation in a fixed cell, 11 runs (spin-polarised): from 2.6 min (32 atoms, 96 k-points, 7 steps) to 11 min (64 atoms, 15 k-points, cell with vacuum, 9 steps) on 16 vCPUs (AMD EPYC), summing to 75 min.", "r²SCAN+U single point with band energies, 5 runs (spin-polarised): from 14 s (32 atoms, 24 k-points, bands at 1 k-point) to 6.4 min (96 atoms, 18 k-points, bands at 22 k-points, cell with vacuum) on 16 vCPUs (AMD EPYC), summing to 20 min.", "HSE06 single point with band energies (32 atoms, 24 k-points, bands at 5 k-points, spin-polarised): 3.5 min on 16 vCPUs (AMD EPYC).", "HSE06 single point, with its SCF unconverged, 4 runs (64 atoms, 8 k-points, spin-polarised, cell with vacuum): 15 to 46 min each on 16 vCPUs (AMD EPYC), summing to 1.9 h.", "r²SCAN+U single point (96 atoms, 18 k-points, spin-polarised, cell with vacuum): 59 min on 16 vCPUs (AMD EPYC).", "r²SCAN+U relaxation in a fixed cell, with its SCF unconverged (64 atoms, 15 k-points, spin-polarised, cell with vacuum): 21 min on 16 vCPUs (AMD EPYC).", "r²SCAN+U relaxation in a fixed cell (64 atoms, 15 k-points, spin-polarised, cell with vacuum, 15 steps): 2.9 h on 32 vCPUs (AMD EPYC).", "Together these used 192 vCPU-hours.", "These runs were for 6 cuts of its faces together."]}}